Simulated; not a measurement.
{"formula": "AgGaTe2", "space_group": "I-42d", "property": "the electronic and static permittivities, Born charges and optical vibrations at Γ", "method": {"name": "the dielectric response, starting from the crystal as relaxed in PBE", "program": "our DFT code", "as_run": ["Our DFT code calculated the response to a field and the vibrations at Γ by perturbation theory in PBE, for the relaxed crystal. The k-mesh may be coarse for the vibrations. It wasn't refined further, since a small error in their forces would change the static permittivity by under 4%."], "in_general": "Perturbation theory gives the electronic permittivity and, except in most magnets, the Born charges. Where it can't take the ground state's functional, another stands in. Harmonic vibrations give the ions' part. Against measurements, r²SCAN's electronic permittivity was typically 5% off (HSE06's 2%), at worst 31% high or 66% low, and the top frequency 3%. Across 120 crystals, r²SCAN's static permittivity was typically 4% off below 20, and 21% above. Our DFT code gives the electrons' response and force constants. A repeat uses VASP. Our own scripts take slopes where runs give only forces or Berry phases, impose symmetry and sum rules, find the modes, and apply Gonze and Lee's formulas.", "caveats": ["In our tests r²SCAN's ε∞ was 7% above measurement in GaAs, but 29% in Cu₂O, whose band edge has d states."]}, "notes": ["Our DFT code calculated the response to a field and the vibrations at Γ by perturbation theory in PBE, for the relaxed crystal. The k-mesh may be coarse for the vibrations. It wasn't refined further, since a small error in their forces would change the static permittivity by under 4%."], "caution": "Some of these results are doubtful; see the notes after them.", "values": {"electronic_permittivity": null, "static_permittivity": null, "refractive_index": null, "birefringence": null, "lowest_optical_vibration_at_Γ_in_cm⁻¹": null, "highest_vibration_at_Γ_without_the_longitudinal_shift_in_cm⁻¹": null, "highest_vibration_at_Γ_with_the_longitudinal_shift_in_cm⁻¹": null}, "structure": {"cell": {"a": 6.409, "c": 12.321}, "sites": [["Ag", "4a", 0, 0, 0], ["Ga", "4b", 0, 0, 0.5], ["Te", "8d", 0.2664, 0.25, 0.125]], "relaxed_in": "PBE", "starting_structure": "a measured one from the Crystallography Open Database"}, "notes_on_the_results": {"notes": ["This tool's values are printed only as calculated, and are too unsure to count as results. In PBE the least direct gap is only 0.18 eV, which is under the limit that we set for relying on the response to a field. The response to a field didn't converge with the k-points. Our DFT code puts the error of ε∞ at 21.", "Electronic permittivity ε∞, with the ions held: 12.97 in the plane of a and b and 14.66 along c, with a mean of 13.53. Well below the gap and above the vibrations, the mean gives a refractive index of 3.678, and the birefringence is 0.228, with the higher index for a field along c. In PBE, whose gaps are usually too narrow, the least direct gap is only 0.18 eV, so the index and the figures that follow from it may be too large. In our tests r²SCAN's ε∞ was 7% above measurement in GaAs, but 29% in Cu₂O, whose band edge has d states.", "Born charges in e, as means over directions: Ag +1.24, Ga +2.67, Te −1.96 (principal values −2.75, −1.68 and −1.44).", "Static permittivity, with the ions free and the cell held: 15.5 in the plane of a and b and 17.5 along c, with a mean of 16.2. Of the 2.63 that the ions add to the mean, 0.67 comes from the vibration at 190 cm⁻¹ (kinetic energy 76% Ga and 24% Te), 0.62 from that at 181 cm⁻¹ (57% Ga and 43% Te) and 0.48 from that at 180 cm⁻¹ (60% Ga and 40% Te). The lowest vibration that adds 0.1 or more is at 107 cm⁻¹ (61% Ag, 28% Te and 11% Ga), and adds 0.24. The polar vibrations' mean frequency, weighted by what each adds and taken over inverse squares, is 155 cm⁻¹. That leaves out those under 107 cm⁻¹, which together add only 0.08.", "Optical vibrations at Γ, without the longitudinal shift, in cm⁻¹: 31* (×2), 50*, 56, 63* (×2), 107* (×2), 117, 119, 122, 126*, 128* (×2), 129, 180* (×2), 181*, 189, 190* (×2). Those marked * are infrared-active. The lowest one's kinetic energy is 55% Ag and 41% Te, and the highest one's 76% Ga and 24% Te. With the field that a long polar wave brings, the highest frequency in any direction is 200 cm⁻¹."], "on_the_method": {"caveats": ["This tool's values are printed only as calculated, and are too unsure to count as results.", "In PBE, whose gaps are usually too narrow, the least direct gap is only 0.18 eV, so the index and the figures that follow from it may be too large."]}}, "run_times": {"this_calculation": ["Our DFT code, PBE DFPT Γ-point phonons, permittivity and Born charges with their ground state (8 atoms, 147 k-points, 320-point k-mesh for the field's response in a reduced basis): 4.9 min on 16 vCPUs (AMD EPYC).", "Our DFT code, PBE DFPT permittivity and Born charges with their ground state (8 atoms, 600 k-points, 720-point k-mesh for the field's response in a reduced basis): 3.8 min on 16 vCPUs (AMD EPYC).", "Together these used 2.3 vCPU-hours."]}}